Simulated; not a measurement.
{"formula": "Mg2Pb", "space_group": "Fm-3m", "property": "the band gap in LAK, TASK, mTASK or HLE17, semilocal stand-ins for a hybrid", "method": {"name": "a meta-GGA made for gaps, starting from the crystal as relaxed in r²SCAN", "program": "VASP 6.6.1", "settings": {"functional": "mTASK"}, "run_in": "mTASK", "in_general": "Each meta-GGA is self-consistent on the ground state's structure and magnetic order, without spin–orbit coupling. In our tests against measured gaps, mean errors for s–p semiconductors and wide-gap insulators were: TASK +0.1 and −0.5 eV, mTASK +0.4 and +0.5, LAK −0.2 and −2.4, HLE17 −0.3 and −1.7, and r²SCAN −0.6 and −2.5. All were low for oxides with empty d shells, and TASK averaged −0.7 in oxides and fluorides. VASP gives the levels, and our own scripts find the band edges. Any check in GPAW calls Libxc through a wrapper of our own for LAK and HLE17, and makes some of its PAW files afresh.", "caveats": ["With Tl, Pb or Bi, mTASK's gaps lay 1.0 eV over the measured ones on average in our six tests, partly for want of spin–orbit coupling."]}, "notes": ["With Tl, Pb or Bi, mTASK's gaps lay 1.0 eV over the measured ones on average in our six tests, partly for want of spin–orbit coupling."], "values": {"band_gap_in_mTASK_in_eV": 0.75, "excess_of_the_least_direct_gap_over_the_band_gap_in_mTASK_in_eV": 0.81}, "structure": {"cell": {"a": 6.828}, "sites": [["Mg", "8c", 0.25, 0.25, 0.25], ["Pb", "4a", 0, 0, 0]], "relaxed_in": "r²SCAN", "starting_structure": "a measured one from the Crystallography Open Database"}, "notes_on_the_results": {"notes": ["Band gap in mTASK, by VASP, on the structure that r²SCAN gave: 0.75 eV, indirect, from Γ to X. The least direct gap is 1.56 eV, at Γ.", "Band gap in r²SCAN itself, by our DFT code in the ground state: 0.26 eV, indirect, from Γ to X."]}, "run_times": {"this_calculation": ["VASP, mTASK ground state and band-edge search (3 atoms, 6×6×6 k-mesh): 1.9 min on 16 vCPUs (Intel Xeon)."]}}